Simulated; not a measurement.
{"formula": "Ba2CuAg3Sb4", "space_group": "P-4m2", "property": "Mössbauer parameters", "of": {"nucleus": "121Sb"}, "method": {"name": "r²SCAN+rVV10", "program": "dft", "known_error": "In our tests its isomer shifts missed 16 measured ones by 0.5 mm/s on average, and its quadrupole couplings missed 83 measured ones of various elements, three of them Sb's, by 10% in the median."}, "notes": ["The parameters are for atoms at rest. Velocities are for the γ ray of 37.13 keV. The coupling is eQVzz, for the ground level's tabulated quadrupole moment Q of −543 mb (Stone, IAEA, INDC(NDS)-0833, 2021). A site's number counts its element's sites in the structure's order.", "The isomer shift is against InSb, from the density at the nucleus by a straight line that is fitted to the measured shifts of 16 sites. In our tests that line put InSb itself at +0.47 mm/s, and not at zero. How well it ranks similar crystals hasn't been tested.", "Spin–orbit coupling is left out, which can move the gradients at and beside Sb. In our tests it moved some heavy elements' by next to nothing, and Bi's in Bi₂Se₃ by over half."], "structure": {"cell": {"a": 4.771, "c": 11.436}, "sites": [["Ba", "2g", 0, 0.5, 0.2379], ["Cu", "1a", 0, 0, 0], ["Ag", "1b", 0.5, 0.5, 0], ["Ag", "2g", 0, 0.5, 0.6381], ["Sb", "1c", 0.5, 0.5, 0.5], ["Sb", "1d", 0, 0, 0.5], ["Sb", "2g", 0, 0.5, 0.8766]], "relaxed_in": "r²SCAN+rVV10", "starting_structure": "a calculated one from the Alexandria database"}, "values": {"sites": {"Sb1": {"isomer_shift_mm_per_s": -1.77, "quadrupole_coupling_mm_per_s": 12.89, "Vzz_1e21_V_per_m2": -29.4, "asymmetry": 0, "Vzz_axis": "along c"}, "Sb2": {"isomer_shift_mm_per_s": -1.76, "quadrupole_coupling_mm_per_s": 12.71, "Vzz_1e21_V_per_m2": -29.0, "asymmetry": 0, "Vzz_axis": "along c"}, "Sb3": {"isomer_shift_mm_per_s": 1.29, "quadrupole_coupling_mm_per_s": -1.39, "Vzz_1e21_V_per_m2": 3.17, "asymmetry": 0.42, "Vzz_axis": "along c (towards a neighbouring Ag)"}}, "mean_isomer_shift_mm_per_s": -0.24}, "ground_state": {"method": "r²SCAN+rVV10", "program": "dft", "energy_above_hull_meV_per_atom": 40, "magnetic_order": "none"}, "notes_on_the_results": {"notes": ["By Löwdin's projections, Sb1's valence shell holds 1.75 s and 3.58 p electrons, of which the p orbital along the axis of Vzz holds 1.40 electrons, and the two across it 1.09 each on average; Sb2's valence shell holds 1.75 s and 3.58 p electrons, of which the p orbital along the axis of Vzz holds 1.40 electrons, and the two across it 1.09 each on average; Sb3's valence shell holds 1.60 s and 4.01 p electrons, of which the p orbital along the axis of Vzz holds 1.33 electrons, and the two across it 1.34 each on average. These counts move charge from anions to cations, so they compare only between sites with like neighbours, and to about 0.03 electron. In our tests such counts followed large changes of a gradient, but not always those of about 10%. In a few test crystals an s electron was worth about −19 mm/s of shift, and a p electron +1."]}, "run_times": {"this_property": ["r²SCAN+rVV10 single point with electric field gradients, 2 runs (10 atoms): 22 s (726 k-points) and 38 s (1,440 k-points) on 16 vCPUs (AMD EPYC).", "r²SCAN+rVV10 single point (10 atoms, 384 k-points): 62 s on 4 vCPUs (AMD EPYC).", "Together these used 20 vCPU-minutes."]}}